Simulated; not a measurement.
{"formula": "Ti2RhN", "space_group": "R-3m", "property": "Bader charges", "method": {"name": "r²SCAN, with Bader's analysis of the density", "program": "our DFT code", "known_error": "In our tests on over 100 crystals, our DFT code's and VASP's mean charges of an element differed by 0.01 e in the median, and by about 0.3 e at most, in perchlorates, where our DFT code's match a calculation with all the electrons."}, "notes": ["A Bader charge is not an oxidation state: in a salt it's usually smaller, and in an alloy it also counts how the atoms share the space.", "Our own script averages the atoms' charges, and gives any maximum of the density on a bond between two like atoms of a non-metal or metalloid to those atoms.", "Electrons between the atoms, as in an electride, count as an atom's unless the density has a maximum there."], "structure": {"cell": {"a": 2.94, "c": 19.718}, "sites": [["Ti", "6c", 0, 0, 0.2274], ["Rh", "3a", 0, 0, 0], ["N", "3b", 0, 0, 0.5]], "relaxed_in": "r²SCAN", "starting_structure": "a calculated one from the Alexandria database"}, "values": {"mean_charges_e": {"Ti": 1.55, "Rh": -1.25, "N": -1.84}, "mean_basin_volumes_Å3": {"Ti": 9.0, "Rh": 20.4, "N": 10.9}}, "ground_state": {"method": "r²SCAN", "program": "our DFT code", "energy_above_hull_meV_per_atom": 104, "magnetic_order": "none"}, "run_times": {"this_property": ["Our DFT code, r²SCAN single point with Bader charges (4 atoms, 5,488 k-points): 17 s on 4 vCPUs (AMD EPYC)."]}}